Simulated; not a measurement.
{"formula": "Yb2CdS4", "space_group": "Fd-3m", "property": "relaxed structure and ground state", "method": {"name": "vdW-DF3-opt2", "program": "VASP 6.6.1", "in_general": "The crystal is relaxed with density functional theory in VASP, a plane-wave PAW code, using vdW-DF3-opt2, a nonlocal van der Waals functional, with spin. DFT starts from a learned potential's guess (PET-MAD or PET-OMat) where that lies near the starting structure, and from the starting structure too where the guess goes far. A few collinear magnetic orders are tried wherever a moment survives, and the relaxation keeps the starting symmetry unless such an order lowers it. All this is at 0 K, for perfectly ordered crystals, without zero-point energy, spin–orbit coupling or a Hubbard U. VASP gives the energies, forces and stresses, and our own optimiser moves the atoms and the cell, with the stress corrected for the finite cutoff.", "caveats": ["The ground state's runs didn't search the filling of the open d or f shell, so a state of lower energy, perhaps with a gap, may have been missed."]}, "notes": ["Yb's 4f electrons are in the valence. Functionals often place such levels poorly, and we haven't tested vdW-DF3-opt2 on them."], "structure": {"origin_choice": 2, "cell": {"a": 11.097}, "sites": [["Yb", "16c", 0, 0, 0], ["Cd", "8b", 0.375, 0.375, 0.375], ["S", "32e", 0.2428, 0.2428, 0.2428]], "relaxed_in": "vdW-DF3-opt2", "starting_structure": "a calculated one from the Materials Project", "before_relaxation": {"space_group": "Fd-3m", "origin_choice": 2, "cell": {"a": 11.348}, "sites": [["Yb", "16c", 0, 0, 0], ["Cd", "8b", 0.375, 0.375, 0.375], ["S", "32e", 0.2451, 0.2451, 0.2451]]}}, "values": {"volume_Å3_per_atom": 24.4, "density_g_per_cm3": 5.7, "formation_energy_eV_per_atom": -1.435, "band_gap_eV": 0.0, "magnetic_order": "antiferromagnetic", "net_spin_moment_μB_per_formula_unit": 0.0, "largest_atomic_spin_moment_μB": 0.45}, "notes_on_the_results": {"notes": ["Relaxed Yb₂CdS₄: space group Fd-3m, 14 atoms in the primitive cell, 24.40 Å³ per atom, 5.70 g/cm³", "Neighbours: Yb has 6 S at 2.70 Å [YbS₆ octahedron, angles 87 to 93°]. Cd has 4 S at 2.54 Å [CdS₄ tetrahedron]. S has 1 Cd at 2.54 Å and 3 Yb at 2.70 Å. The shortest Yb–Yb distance is 3.92 Å.", "Formation energy: −1.435 eV per atom, from fcc Yb (space group Fm-3m), hcp Cd (space group P6_3/mmc) and orthorhombic S₈ (space group Fddd).", "Magnetism: undecided, since the lowest states are too close to rank with confidence. One has a net moment of 1.2 μB per formula unit, and the results here are for another, which is antiferromagnetic, with no net moment. Spins are opposed in 1/3 of the Yb–Yb pairs at 3.92 Å. The spins form (100) layers 2.8 Å apart, two up and two down. The moments within atomic spheres, whose radii are about 0.4 of each atom's shortest bond and so grow with it, are Yb ±0.45; S ±0.06 and ±0.03 μB. DFT often gives a metal weak moments that the real one lacks, so these may not be real.", "This is the lowest state found from 14 collinear starts. On the structure relaxed from parallel spins, rougher runs with fewer k-points give the states these energies in meV per Yb, by the share of Yb–Yb pairs that are opposed: parallel, 0; this order (1/3 at 3.92 Å and 2/3 at 6.80 Å), +1.3; 2/3 at 3.92 Å and 2/3 at 6.80 Å, +8.1; 2/3 at 3.92 Å and 1/3 at 6.80 Å, +8.5. With the full k-points, and relaxed only where that promised a gain, this state lies 1.9 meV per Yb below parallel spins. Relaxing this order promised next to no gain, so its structure is the one to which the parallel start relaxed. The list leaves out the state without moments, which lies at +18.3.", "Band gap (vdW-DF3-opt2): none, so it is a metal. The density of states at the Fermi level, averaged over about 0.1 eV, is 1.39 per eV per atom."]}, "run_times": {"this_calculation": ["VASP, vdW-DF3-opt2 single point, 19 runs (14 atoms): from 66 s (4×4×4 k-mesh, light settings) to 59 min (3×3×3 k-mesh, spin-polarised, light settings) on 16 vCPUs (AMD EPYC), summing to 3.0 h.", "VASP, vdW-DF3-opt2 single point, 3 runs (28 atoms, spin-polarised): from 9.2 min (32 k-points, light settings) to 19 min (64 k-points) on 32 vCPUs, summing to 44 min.", "The learned potential PET-OMat, finite-difference Hessian to precondition DFT's relaxation (14 atoms): 10 s on 4 vCPUs (AMD EPYC).", "VASP, vdW-DF3-opt2 relaxation (14 atoms, 4×4×4 k-mesh, spin-polarised, 4 steps): 15 min on 16 vCPUs (AMD EPYC).", "VASP, vdW-DF3-opt2 single point with band energies (28 atoms, 64 k-points, bands at 42 k-points, spin-polarised): 44 min on 32 vCPUs (AMD EPYC).", "Together these used 99 vCPU-hours."]}}